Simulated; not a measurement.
{"formula": "Sr4LaAg5", "space_group": "P4/mmm", "property": "orbital make-up of the electronic states", "method": {"name": "r²SCAN, with Löwdin's projections of the states", "program": "our DFT code", "known_error": "In our tests on 61 crystals, our DFT code and VASP agreed within 0.05 eV on a centre and 1 point on a share nine times in ten, but another choice of orbitals often changes a share by 10 to 60% of itself, and typically moves a centre by 0.1 eV, or by 0.3 for an early metal's d and 0.7 for a metal's p."}, "notes": ["Our DFT code projects the states on free atoms' orbitals, made orthogonal by Löwdin's method, and our own script averages over energy, so counts and shares are approximate.", "A shell's centre is the mean energy of the middle 80% of its filled states, over all its element's atoms, and its marks are the means around their 10% and 90% points. Its count includes its share of the bonds, so a formally empty shell has one too.", "Energies are from the Fermi level, and states are counted down to −12 eV, or −17 for La 5d. A shell may have gaps between its marks, so its centre is a mean and needn't be a level. Weight in a distant band can pull a mark far out, and the centre too.", "Densities of states are of both spins, and are converged to about 5%, except beside narrow peaks and in dips. Those at the Fermi level are averaged over about 0.1 eV, so beside a steep edge they take in its tail.", "The rest of the states lies in shells that aren't named, such as most elements' outer s, or in no orbital, as between the atoms. Most metals' empty p shells aren't projected on, so their neighbours' counts and shares take in part of that weight.", "The empty d shell of Sr is projected on for the shares, and not for the counts.", "The d shells of Sr and La are wide enough to take in part of the neighbours' states, so their weight in the filled states and at the Fermi level can be too high.", "The f shell of La is empty in the free atom, so its count is mixed in from other states, and its weight in the filled states and at the Fermi level depends much on the projection."], "structure": {"cell": {"a": 3.881, "c": 19.426}, "sites": [["Sr", "2g", 0, 0, 0.1979], ["Sr", "2g", 0, 0, 0.3998], ["La", "1a", 0, 0, 0], ["Ag", "1d", 0.5, 0.5, 0.5], ["Ag", "2h", 0.5, 0.5, 0.0892], ["Ag", "2h", 0.5, 0.5, 0.3005]], "relaxed_in": "r²SCAN", "starting_structure": "a calculated one from the Alexandria database"}, "values": {"filled_shells": {"La 5d": {"electrons_per_atom": 2.5, "centre_eV": -1.74, "lower_mark_eV": -5.0, "upper_mark_eV": -0.2}, "La 4f": {"electrons_per_atom": 0.1, "centre_eV": -1.75, "lower_mark_eV": -5.1, "upper_mark_eV": -0.1}, "Ag 4d": {"electrons_per_atom": 9.9, "centre_eV": -4.97, "lower_mark_eV": -5.2, "upper_mark_eV": -4.7}}, "states_at_the_fermi_level_per_eV_per_atom": 0.88, "mean_states_per_eV_per_atom_in_ranges_from_the_fermi_level": {"−1.5 to 0 eV": 0.4, "−0.3 to 0 eV": 0.7, "0 to 0.3 eV": 0.79, "0 to 1.5 eV": 0.78}, "shares_at_the_fermi_level_percent": {"Sr 4d": 50, "La 5d": 15, "Ag 4d": 3, "La 4f": 2, "the rest": 30}, "states_at_the_fermi_level_per_eV_per_atom_of_its_element": {"Sr 4d": 1.09, "La 5d": 1.34, "La 4f": 0.16, "Ag 4d": 0.047}}, "ground_state": {"method": "r²SCAN", "program": "our DFT code", "energy_above_hull_meV_per_atom": 47, "magnetic_order": "none"}, "notes_on_the_results": {"notes": ["Within 1.5 eV of the Fermi level the density of states, per eV and atom and averaged over about 0.1 eV, is highest (1.05) at the upper end of that range. Within 1.5 eV of the Fermi level it is lowest (0.16) at the lower end of that range."]}, "run_times": {"this_property": ["Our DFT code, r²SCAN single point with density of states, 2 runs (10 atoms, 243 k-points, 1,156-point k-mesh for the density of states): 27 to 34 s each on 16 vCPUs.", "Of these, the runs added for the analysis of the shells (methods run: r²SCAN) used 7.2 vCPU-minutes.", "Of these, the runs added for the analysis of the Fermi level (methods run: r²SCAN) used 9.1 vCPU-minutes.", "A calculation may also rest on runs that weren't added for it."]}}